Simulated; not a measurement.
{"material": "amorphous SiO₂/largely crystalline HfO₂ with an oxide layer of 50% Gd and 50% Yb", "family": "dipole layers between amorphous silica and largely crystalline hafnia", "design": {"dopant": "Gd", "codopant": "Yb", "share": 50}, "added_cations_1e14_per_cm2": {"Gd": 3.63, "Yb": 3.63}, "method": "Learned potentials made this structure. NEP89 quenched the two films, and PET-MAD relaxed them, and then, with every mass set to 25 u, melted the middle of the stack at 5000 K, held it at 3200 K for 4.5 ps, cooled it to 1400 K in 9 ps and then to 100 K, and relaxed it. r²SCAN in VASP at 420 eV (PAW, Γ point, dipole correction) then relaxed it for up to 12 steps, towards 0.12 eV/Å. Atoms tagged 0 stayed where the potentials put them, and those tagged 2 moved as one body. A threshold shift is the vacuum step of a blank, which is the same stack with a layer of HfO₂, less this stack's. The learned potential is poor for open 4f shells, so it melted Y in place of Gd, and only the DFT relaxation tells the two apart. There Gd is trivalent, with its 4f electrons held in the core, so their levels are left out of the gap. The learned potential is poor for open 4f shells, so it melted Lu in place of Yb, and only the DFT relaxation tells the two apart. There Yb is trivalent, with its 4f electrons held in the core, so their levels are left out of the gap. Our DFT code has no PAW file of Eu, Gd or Yb with 4f in the core, so VASP calculated these cells. The undoped ones are our DFT code's.", "check_against_measurements": "This method missed its check: for six elements, differences between mean shifts were 0.32 V off, where 0.25 was allowed and predicting no change gives 0.44. That supports a large change's direction, and not its size. The other quantities are unchecked. Measured with Gd alone, in other stacks: about −0.35 V from a cap of unknown dose, though +0.11 V without the gate's silicon overlayer (Caraveo-Frescas et al., Applied Physics Letters, 2012). No measured shift was compared for Yb.", "limits": "There is no silicon channel, gate metal or fixed charge, and the layer was put at the interface by hand. The potentials have no explicit long-range electrostatics. PET-MAD's energies favour large dipoles more than r²SCAN's do, so it probably exaggerates differences between layers. The slab's free faces can set its gap. The melt's height is fixed by an assumed volume for each oxide, which the added thickness mostly repeats.", "note": "This is one small glass. Its step scatters from glass to glass by 0.6 to 1.2 V, depending on the layer, so only the mean of many is a prediction. A state's shares are of its weight inside VASP's PAW spheres, and another division would give other shares.", "zero_of_the_shifts": "The blank only adds HfO₂ to HfO₂, which should shift nothing, yet its vacuum step lies 0.26 ± 0.05 V from that of the stack with no layer, for an unknown cause. So the zero of these shifts is unsure by about that much, and those from the blank were mostly more negative than the measured ones.", "threshold_shift_of_all_cells_V": {"mean": -0.424, "standard_error": 0.083, "cells": 128, "mean_from_the_stack_with_no_layer": -0.159}, "r2SCAN": {"vacuum_step_hafnia_less_silica_eV": -1.288, "slab_gap_eV": 4.244, "highest_filled_state_shares": {"Si": 0.0, "O": 0.92, "Hf": 0.08, "Yb": 0.0, "Gd": 0.0}, "lowest_empty_state_shares": {"Si": 0.0, "O": 0.14, "Hf": 0.86, "Yb": 0.0, "Gd": 0.0}, "threshold_shift_V": -1.016, "largest_force_left_eV_per_angstrom": 0.059, "dopants": {"Gd": {"effective_coordination_number": 5.11, "oxygen_bond_angstrom": 2.28, "share_of_its_oxygens_on_Si": 0.88, "share_of_its_oxygens_on_Hf": 0.25}, "Yb": {"effective_coordination_number": 4.88, "oxygen_bond_angstrom": 2.185, "share_of_its_oxygens_on_Si": 0.78, "share_of_its_oxygens_on_Hf": 0.33}}, "Si_O_Si_bridges": 34, "oxygens_on_one_Si": 28, "O_O_bonds": 0}, "structure_from_the_learned_potentials": {"cell_angstrom": [10.5, 10.5, 29.0], "elements": "Si O Si Si Si O O Si O O Si O O O O O Si O Si O O O O Si O Si Si O O O O Si O O O Si Si Si O O O Si Si Si Si O Si O O O O O O Si O O Si O O O O O O O O O Si O O Si O O Hf Hf O O O O Hf O Hf O O O O O O O Hf O O O O Hf Hf O O O Hf Hf O O Hf Hf O O O Hf O O O O O O O Hf Hf O Hf O O O O O O O O Hf O Hf O Hf Hf O O Hf O Hf O Hf O Hf Hf O Yb O O Yb O O Gd O O Yb Yb Gd O O O Gd O Gd O O", "tags": "00010100000110000111010101100011010000111011011010101100001101001110101121222121112211121121222212212221221122112221221111221112121121122122111111111111111111111111", "positions_angstrom": [[4.517, 4.554, 6.1], [3.075, 4.313, 6.793], [4.161, 9.939, 6.117], [8.243, 1.516, 12.257], [8.043, 7.101, 6.183], [4.126, 0.589, 10.18], [4.951, 3.144, 5.444], [3.866, 0.668, 8.598], [1.1, 3.578, 8.46], [8.564, 9.489, 8.549], [5.426, 1.963, 6.461], [8.451, 0.706, 10.836], [1.212, 3.642, 12.474], [9.339, 2.092, 8.188], [1.422, 2.11, 6.353], [8.844, 5.83, 5.586], [1.598, 0.598, 6.934], [7.667, 2.999, 12.072], [3.083, 1.049, 11.441], [6.835, 9.233, 10.493], [9.036, 8.365, 6.245], [4.616, 7.942, 11.128], [6.899, 2.22, 7.026], [4.229, 3.147, 15.512], [2.257, 0.732, 8.412], [4.799, 6.353, 10.87], [8.308, 9.694, 10.157], [7.51, 6.721, 7.68], [4.508, 1.939, 7.814], [8.569, 0.456, 6.291], [8.912, 7.503, 17.442], [8.901, 9.176, 17.296], [5.689, 4.797, 7.207], [2.936, 3.384, 14.531], [2.621, 10.382, 5.898], [6.006, 6.187, 7.979], [9.541, 4.578, 6.302], [8.461, 1.982, 6.807], [8.761, 6.857, 12.711], [5.522, 5.461, 12.06], [0.778, 8.112, 12.614], [9.264, 9.726, 7.081], [9.678, 8.204, 12.391], [3.746, 5.96, 15.371], [1.624, 3.633, 6.907], [1.516, 1.428, 11.069], [0.432, 2.543, 11.573], [5.227, 0.574, 5.646], [5.688, 6.039, 9.543], [0.638, 4.596, 6.043], [9.418, 8.759, 10.9], [5.017, 7.252, 7.258], [10.417, 7.484, 15.354], [4.444, 8.783, 14.969], [9.304, 4.631, 7.935], [4.519, 5.859, 5.109], [5.155, 7.275, 5.632], [0.322, 10.137, 7.126], [7.263, 0.686, 13.304], [2.834, 8.843, 14.72], [6.736, 7.377, 5.248], [8.281, 2.526, 15.433], [4.384, 8.617, 5.211], [4.37, 9.854, 7.757], [8.691, 9.452, 18.861], [10.031, 3.309, 10.433], [8.609, 4.084, 15.843], [8.979, 3.137, 5.785], [5.27, 8.499, 13.619], [10.008, 3.449, 8.82], [9.231, 9.18, 13.634], [7.876, 5.181, 14.842], [3.758, 2.911, 22.371], [2.137, 3.889, 19.669], [9.001, 1.5, 21.886], [3.76, 1.538, 23.845], [2.011, 4.028, 22.069], [3.636, 8.442, 20.188], [0.259, 2.914, 22.366], [4.725, 4.714, 15.714], [5.53, 9.124, 19.612], [5.008, 10.202, 15.543], [5.506, 1.5, 21.885], [3.756, 6.798, 23.816], [0.37, 0.329, 19.63], [10.188, 5.669, 18.97], [10.294, 9.858, 16.873], [2.013, 9.285, 22.057], [5.677, 5.427, 19.931], [7.193, 8.083, 20.318], [7.258, 4.359, 23.889], [0.218, 3.351, 20.303], [3.755, 4.356, 23.891], [0.262, 8.168, 22.337], [5.506, 5.506, 23.455], [9.007, 4.026, 22.074], [4.563, 8.973, 17.807], [3.764, 9.594, 23.875], [9.011, 0.244, 23.463], [6.849, 1.09, 15.461], [5.506, 4.026, 22.079], [0.26, 4.359, 23.884], [7.261, 8.165, 22.341], [4.16, 0.441, 17.328], [0.258, 6.798, 23.809], [5.504, 6.753, 21.863], [6.846, 0.234, 19.916], [8.993, 3.976, 19.229], [5.516, 9.283, 22.06], [2.011, 6.758, 21.859], [3.241, 10.179, 12.288], [5.51, 6.985, 18.802], [7.256, 1.54, 23.846], [0.263, 9.596, 23.875], [0.26, 1.54, 23.836], [8.816, 0.747, 19.911], [3.762, 8.166, 22.339], [7.256, 6.799, 23.817], [5.694, 1.994, 19.53], [2.237, 0.032, 17.931], [4.416, 0.44, 19.351], [6.112, 1.277, 17.44], [9.002, 6.755, 21.86], [7.265, 9.595, 23.88], [7.803, 9.569, 16.151], [5.682, 3.87, 18.836], [4.596, 7.326, 15.861], [2.01, 5.506, 23.448], [5.494, 2.392, 14.842], [7.256, 2.912, 22.372], [0.17, 8.175, 20.251], [8.944, 7.243, 19.623], [9.008, 5.506, 23.45], [3.331, 5.522, 19.307], [7.572, 2.679, 20.242], [5.513, 0.244, 23.464], [2.014, 1.502, 21.883], [0.646, 1.265, 17.646], [9.011, 9.283, 22.058], [2.014, 0.244, 23.461], [3.238, 6.073, 13.862], [1.738, 9.308, 19.591], [3.602, 7.116, 18.029], [1.463, 3.07, 18.021], [0.861, 2.996, 14.561], [8.334, 4.361, 17.39], [10.246, 4.4, 15.668], [0.438, 6.285, 16.983], [1.75, 7.861, 18.168], [9.894, 1.841, 12.685], [8.352, 7.525, 14.909], [3.251, 5.85, 11.024], [3.736, 2.887, 20.268], [5.495, 9.778, 11.907], [3.368, 4.276, 12.5], [2.871, 7.869, 12.522], [2.586, 5.979, 16.525], [3.843, 2.319, 12.009], [3.694, 2.311, 16.764], [7.511, 4.976, 12.659], [9.272, 1.931, 18.367], [0.678, 9.477, 14.821], [7.708, 5.48, 19.882], [0.883, 1.216, 15.586]]}, "structure_after_r2SCAN": {"cell_angstrom": [10.5, 10.5, 29.0], "elements": "Si O Si Si Si O O Si O O Si O O O O O Si O Si O O O O Si O Si Si O O O O Si O O O Si Si Si O O O Si Si Si Si O Si O O O O O O Si O O Si O O O O O O O O O Si O O Si O O Hf Hf O O O O Hf O Hf O O O O O O O Hf O O O O Hf Hf O O O Hf Hf O O Hf Hf O O O Hf O O O O O O O Hf Hf O Hf O O O O O O O O Hf O Hf O Hf Hf O O Hf O Hf O Hf O Hf Hf O Yb O O Yb O O Gd O O Yb Yb Gd O O O Gd O Gd O O", "tags": "00010100000110000111010101100011010000111011011010101100001101001110101121222121112211121121222212212221221122112221221111221112121121122122111111111111111111111111", "positions_angstrom": [[4.517, 4.554, 6.1], [3.075, 4.313, 6.793], [4.161, 9.939, 6.117], [8.225, 1.489, 12.257], [8.043, 7.101, 6.183], [4.108, 0.591, 10.178], [4.951, 3.144, 5.444], [3.866, 0.668, 8.598], [1.1, 3.578, 8.46], [8.564, 9.489, 8.549], [5.426, 1.963, 6.461], [8.518, 0.692, 10.846], [1.147, 3.666, 12.44], [9.339, 2.092, 8.188], [1.422, 2.11, 6.353], [8.844, 5.83, 5.586], [1.598, 0.598, 6.934], [7.645, 2.965, 12.034], [3.08, 1.075, 11.439], [6.822, 9.305, 10.501], [9.036, 8.365, 6.245], [4.646, 7.957, 11.146], [6.899, 2.22, 7.026], [4.111, 3.125, 15.455], [2.257, 0.732, 8.412], [4.739, 6.372, 10.848], [8.31, 9.698, 10.149], [7.51, 6.721, 7.68], [4.508, 1.939, 7.814], [8.569, 0.456, 6.291], [8.779, 7.533, 17.411], [8.774, 9.206, 17.271], [5.689, 4.797, 7.207], [2.838, 3.356, 14.452], [2.621, 10.382, 5.898], [6.006, 6.187, 7.979], [9.541, 4.578, 6.302], [8.461, 1.982, 6.807], [8.709, 6.843, 12.665], [5.394, 5.424, 12.036], [0.716, 8.121, 12.611], [9.264, 9.726, 7.081], [9.623, 8.184, 12.356], [3.638, 5.955, 15.374], [1.624, 3.633, 6.907], [1.488, 1.408, 11.096], [0.394, 2.53, 11.57], [5.227, 0.574, 5.646], [5.658, 6.046, 9.539], [0.638, 4.596, 6.043], [9.393, 8.711, 10.853], [5.017, 7.252, 7.258], [10.285, 7.508, 15.348], [4.398, 8.773, 14.979], [9.304, 4.631, 7.935], [4.519, 5.859, 5.109], [5.155, 7.275, 5.632], [0.322, 10.137, 7.126], [7.212, 0.67, 13.276], [2.792, 8.858, 14.697], [6.736, 7.377, 5.248], [8.166, 2.547, 15.399], [4.384, 8.617, 5.211], [4.37, 9.854, 7.757], [8.55, 9.489, 18.829], [10.004, 3.291, 10.424], [8.492, 4.105, 15.805], [8.979, 3.137, 5.785], [5.288, 8.471, 13.668], [10.008, 3.449, 8.82], [9.142, 9.181, 13.572], [7.759, 5.19, 14.795], [3.614, 2.954, 22.291], [1.993, 3.935, 19.626], [8.857, 1.543, 21.806], [3.616, 1.581, 23.766], [1.866, 4.072, 21.989], [3.488, 8.48, 20.118], [0.115, 2.957, 22.287], [4.598, 4.689, 15.685], [5.407, 9.158, 19.557], [4.93, 10.213, 15.531], [5.362, 1.543, 21.805], [3.612, 6.841, 23.737], [0.228, 0.346, 19.581], [10.043, 5.693, 18.925], [10.168, 9.894, 16.862], [1.869, 9.328, 21.977], [5.54, 5.45, 19.886], [7.059, 8.12, 20.255], [7.114, 4.402, 23.81], [0.074, 3.381, 20.246], [3.611, 4.399, 23.812], [0.117, 8.211, 22.258], [5.362, 5.55, 23.375], [8.862, 4.068, 21.995], [4.438, 8.992, 17.76], [3.62, 9.637, 23.796], [8.867, 0.287, 23.383], [6.738, 1.109, 15.46], [5.362, 4.069, 22.0], [0.116, 4.402, 23.804], [7.117, 8.208, 22.262], [4.025, 0.445, 17.287], [0.113, 6.841, 23.729], [5.36, 6.796, 21.783], [6.711, 0.275, 19.864], [8.851, 4.001, 19.182], [5.371, 9.326, 21.98], [1.866, 6.801, 21.779], [3.268, 10.226, 12.316], [5.366, 7.015, 18.774], [7.111, 1.583, 23.767], [0.118, 9.639, 23.796], [0.116, 1.582, 23.757], [8.684, 0.773, 19.852], [3.618, 8.209, 22.259], [7.111, 6.842, 23.738], [5.564, 2.024, 19.458], [2.111, 0.054, 17.889], [4.295, 0.469, 19.29], [5.98, 1.315, 17.394], [8.858, 6.798, 21.78], [7.121, 9.638, 23.801], [7.683, 9.612, 16.118], [5.551, 3.902, 18.792], [4.5, 7.311, 15.862], [1.866, 5.55, 23.368], [5.38, 2.367, 14.795], [7.111, 2.955, 22.293], [0.022, 8.202, 20.19], [8.802, 7.253, 19.573], [8.864, 5.549, 23.37], [3.212, 5.551, 19.286], [7.438, 2.718, 20.177], [5.369, 0.287, 23.384], [1.87, 1.545, 21.804], [0.524, 1.291, 17.615], [8.866, 9.326, 21.978], [1.87, 0.287, 23.382], [3.132, 6.071, 13.861], [1.583, 9.328, 19.527], [3.468, 7.147, 18.028], [1.342, 3.092, 17.991], [0.75, 3.014, 14.528], [8.21, 4.389, 17.351], [10.128, 4.426, 15.638], [0.315, 6.296, 16.949], [1.609, 7.884, 18.118], [9.871, 1.842, 12.713], [8.185, 7.556, 14.867], [3.17, 5.925, 10.986], [3.587, 2.935, 20.205], [5.504, 9.78, 11.96], [3.278, 4.318, 12.457], [2.822, 7.889, 12.503], [2.473, 5.99, 16.522], [3.803, 2.39, 11.94], [3.558, 2.293, 16.706], [7.429, 4.966, 12.595], [9.153, 1.961, 18.324], [0.593, 9.501, 14.805], [7.568, 5.509, 19.833], [0.772, 1.255, 15.573]]}, "run_times": ["melt and quench of 2 cells with the learned potential PET-MAD, 64 runs (164 atoms): 2,868 to 4,470 s each on 4 vCPUs (AMD EPYC, Intel Xeon).", "r²SCAN relaxation in VASP, 128 runs (164 atoms): 917 to 5,126 s each on 16 vCPUs (AMD EPYC, Intel Xeon).", "HSE06 single point in VASP, 4 runs (164 atoms): 1,371 to 2,022 s each on 16 vCPUs (AMD EPYC, Intel Xeon)."]}